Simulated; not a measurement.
{"formula": "Sc5Pb3", "space_group": "P6_3/mcm", "property": "relaxed structure and ground state", "method": {"name": "r²SCAN+D4", "program": "dft", "in_general": "The crystal is relaxed with density functional theory in a plane-wave PAW code, using r²SCAN+D4, with spin. That is r²SCAN, a meta-GGA functional, with the D4 correction for dispersion forces. DFT starts from a learned potential's guess (PET-MAD or PET-OMat) where that lies near the starting structure, and from the starting structure too where the guess goes far. A few collinear magnetic orders are tried wherever a moment survives, and the relaxation keeps the starting symmetry unless such an order lowers it. All this is at 0 K, for perfectly ordered crystals, without zero-point energy, spin–orbit coupling or a Hubbard U. D4 adds an attraction between pairs of atoms, whose strength goes by their elements, their numbers of neighbours and their estimated charges, and a term for triples. For many elements the pairs' strength can change abruptly with the number of neighbours, which put steps of up to 40 meV per atom in the energies of their measured crystals as we scaled the cells. Such steps turned up with Be, Na, Mg, K, Ca, Cr, Mn, Fe, Co, Ni, Rb, Sr, Tc, Ru, Pd, In, Sn, Cs, Ba, Eu, Re, Os, Tl and Pb, though seldom with some of them. Smaller ones, of up to about 7 meV per atom, also turned up with some of the other elements, most often Mo and W."}, "notes": ["The dispersion term of r²SCAN+D4 can change abruptly with an atom's number of neighbours. As we scaled measured crystals' cells, this put steps of up to 13 meV per atom in the energies of some with Pb. We didn't check this crystal or its elements' references for such a step. One could make its cell and energy wrong."], "structure": {"cell": {"a": 8.485, "c": 6.162}, "sites": [["Sc", "4d", "1/3", "2/3", 0], ["Sc", "6g", 0.2359, 0, 0.25], ["Pb", "6g", 0.6072, 0, 0.25]], "relaxed_in": "r²SCAN+D4", "starting_structure": "a measured one from the Crystallography Open Database", "before_relaxation": {"space_group": "P6_3/mcm", "cell": {"a": 8.467, "c": 6.158}, "sites": [["Sc", "4d", "1/3", "2/3", 0], ["Sc", "6g", 0.24, 0, 0.25], ["Pb", "6g", 0.606, 0, 0.25]]}}, "values": {"volume_Å3_per_atom": 24.02, "density_g_per_cm3": 7.32, "formation_energy_eV_per_atom": -0.606, "band_gap_eV": 0.0, "magnetic_order": "ferromagnetic", "net_spin_moment_μB_per_formula_unit": 0.43, "largest_atomic_spin_moment_μB": 0.07}, "measured": ["Measured at an unlisted temperature: a = 8.467 Å and c = 6.158 Å (Jeitschko and Parthé, Acta Crystallographica 19, 275, 1965; COD 2310215). The relaxed volume is 0.5% larger. In the measured cell, the relaxed fractional coordinates put every atom within 0.04 Å of its measured place."], "notes_on_the_results": {"notes": ["Relaxed Sc₅Pb₃: space group P6_3/mcm, 16 atoms in the primitive cell, 24.02 Å³ per atom, 7.32 g/cm³", "Neighbours: Sc1 has 6 Pb at 3.03 Å and 8 Sc (2 at 3.08 and 6 at 3.66 Å). Sc2 has 5 Pb (2 at 2.91, 1 at 3.15 and 2 at 3.36 Å) and 10 Sc (2 at 3.47, 4 at 3.66 and 4 at 3.67 Å). Pb has 9 Sc at 2.91 to 3.36 Å and 2 Pb at 3.58 Å.", "Formation energy: −0.606 eV per atom, from hcp Sc (space group P6_3/mmc, ferromagnetic in r²SCAN+D4, unlike the real metal; the moments lower it by about 40 meV per atom) and fcc Pb (space group Fm-3m).", "Magnetism: undecided, since the lowest states are too close to rank with confidence. One has no moments, and the results here are for another, which is ferromagnetic, with a net moment of 0.43 μB per formula unit (μ₀M = 0.026 T). The moments within atomic spheres, whose radii are about 0.4 of each atom's shortest bond and so grow with it, are Sc1 0.07, Sc2 0.05 μB. DFT often gives a metal weak moments that the real one lacks, so these may not be real.", "No state is clearly lower than this one, of those found from eight collinear starts. On the structure relaxed from parallel spins, rougher runs with fewer k-points give the states these energies in meV per Sc: parallel, −0.5; no moments, 0. With the full k-points, and relaxed only where that promised a gain, the best other state lies 0.3 meV per Sc higher. One rougher run, whose opposed spins are slight within the atomic spheres, ended 0.1 meV per Sc above parallel spins, and isn't counted among the other states.", "Band gap (r²SCAN+D4): none, so it is a metal. The density of states at the Fermi level, averaged over about 0.1 eV, is 0.57 per eV per atom. Its spin polarisation is 6%, in favour of the majority spin."]}, "run_times": {"this_calculation": ["The learned potential PET-MAD, first guess at the structure, which DFT may not use (16 atoms): 13 s on 4 vCPUs (AMD EPYC).", "r²SCAN+D4 single point, 4 runs (16 atoms): from 9 s (150 k-points, light settings) to 24 s (36 k-points, spin-polarised) on 4 vCPUs (AMD EPYC), summing to 62 s.", "r²SCAN+D4 single point, 8 runs (spin-polarised): from 7 s (16 atoms, 150 k-points, light settings) to 3.0 min (32 atoms, 108 k-points, light settings) on 16 vCPUs (AMD EPYC), summing to 6.5 min.", "r²SCAN+D4 relaxation (16 atoms, 150 k-points, 5 steps): 21 s on 16 vCPUs (Intel Xeon).", "r²SCAN+D4 single point (16 atoms, 150 k-points, spin-polarised, light settings): 28 s on 16 vCPUs (AMD EPYC).", "r²SCAN+D4 single point with band energies (16 atoms, 288 k-points, bands at 78 k-points, spin-polarised): 41 s on 16 vCPUs (AMD EPYC).", "Together these used 2.2 vCPU-hours."]}}